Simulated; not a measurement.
{"formula": "Ga8As7P", "space_group": "F-43m", "property": "point defect", "of": {"defect": "O on P's site"}, "method": {"name": "DD-RSH-CAM supercell at one k-point, with the atoms held where r²SCAN left them after a search in PBEsol, and corrected for its size", "program": "VASP 6.6.1, with our DFT code for the band gap and the permittivities, and pydefect 0.10.1 for the correction", "known_error": "Seventeen donors' levels were 0.19 eV from measured ones on average, but the six deeper than 0.1 eV were 0.4 off and the worst 1.7."}, "notes": ["Charges from +1 to −1 were calculated, in a supercell of 64 atoms whose images lie 11.3 Å apart. There, at one mean-value k-point, away from Γ, VASP relaxed seven defect structures with PBEsol, and then, with r²SCAN, the best at each charge that the defect held. A relaxation stops, often at its first step in the second functional, once it is predicted to gain under 4 meV more in the first or 8 meV in the second, and that gain is counted. One that runs out of steps may have up to 50 meV left. The size correction (after Kumagai and Oba) uses a static permittivity of 13.2.", "Only the nearest neighbours are listed, so longer bonds may be left out.", "The remaining notes are on the crystal's structure and ground state.", "The gap in r²SCAN is typically 20 to 30% too narrow, by our tests."], "structure": {"cell": {"a": 11.278}, "sites": [["Ga", "16e", 0.1251, 0.1251, 0.1251], ["Ga", "16e", 0.6227, 0.6227, 0.6227], ["As", "4a", 0, 0, 0], ["As", "24g", -0.0001, 0.25, 0.25], ["P", "4b", 0.5, 0.5, 0.5]], "relaxed_in": "r²SCAN", "starting_structure": "an ordered model of a disordered alloy, made by putting other elements into a structure from the Materials Project or the Crystallography Open Database and relaxing it with the learned potential PET-OMat"}, "values": {"host_band_gap_eV": 1.63, "stable_charges": [1, 0, -1], "transition_levels": [{"charges": "+1/0", "above_valence_band_eV": 0.86, "below_conduction_band_eV": 0.77}, {"charges": "0/-1", "above_valence_band_eV": 1.16, "below_conduction_band_eV": 0.47}]}, "ground_state": {"method": "r²SCAN", "program": "our DFT code", "energy_above_hull_meV_per_atom": 3, "magnetic_order": "none"}, "notes_on_the_results": {"notes": ["VASP then ran DD-RSH-CAM on three of the defect's structures and on the perfect cell, with the atoms held. Those are the states that were stable in r²SCAN or might become so, and the hybrid hasn't tested any other charge. The valence-band top is the perfect cell's highest level, moved by r²SCAN's step from its k-point to the true top, and the gap of 1.6 eV is DD-RSH-CAM's by our DFT code. DD-RSH-CAM's share of exact exchange falls from 100% at short range to 9% at long range, which is the inverse of the crystal's electronic permittivity, and is half way between at 0.4 Å.", "As the Fermi level rises through the gap, the defect's charge goes from +1 to 0, then −1. (+1/0) lies 0.86 eV above the valence-band top and 0.77 eV below the conduction-band bottom. (0/−1) lies 1.16 eV above the valence-band top and 0.47 eV below the conduction-band bottom.", "Counting from the valence-band top, the study from r²SCAN's energies, in HSE06's gap of 1.5 eV, has (+1/0) at 0.73 eV; (0/−1) at 1.01 eV. That puts (+1/0) 0.76 eV and (0/−1) 0.48 eV below HSE06's conduction-band bottom.", "At a charge of +1, it has 4 Ga at 2.18 to 2.23 Å, where P had 4 Ga at 2.40 Å. At a charge of 0, with one unpaired electron and 37% of the atoms' spin on three Ga, it has 4 Ga at 2.14 to 2.19 Å, where P had 4 Ga at 2.40 Å. At a charge of −1, it has 4 Ga at 2.09 to 2.16 Å, where P had 4 Ga at 2.40 Å."]}, "run_times": {"this_property": ["Our DFT code, r²SCAN DFPT permittivity and Born charges with their ground state (16 atoms, 4×4×4 k-mesh, 7×7×7 k-mesh for the density and further k-points of its own for the field's response): 45 s on 16 vCPUs (AMD EPYC).", "Our DFT code, RPA@r²SCAN dielectric matrix at one q-point with its ground state (16 atoms, 1 k-point, 1,496 empty bands, 150 eV screening cutoff): 26 s on 16 vCPUs (AMD EPYC).", "Our DFT code, DD-RSH-CAM single point (16 atoms, 4×4×4 k-mesh): 71 s on 16 vCPUs (AMD EPYC).", "Our DFT code, r²SCAN single point (16 atoms, 3×3×3 k-mesh): 8 s on 4 vCPUs (AMD EPYC).", "Our DFT code, HSE06 single point (16 atoms, 4×4×4 k-mesh): 50 s on 16 vCPUs (AMD EPYC).", "Our DFT code, r²SCAN single point with band energies (16 atoms, 4×4×4 k-mesh, bands at 4 k-points): 12 s on 4 vCPUs (AMD EPYC).", "Our DFT code, r²SCAN DFPT Γ-point phonons, permittivity and Born charges with their ground state (16 atoms, 4×4×4 k-mesh, 7×7×7 k-mesh for the density and further k-points of its own for the field's response): 97 s on 16 vCPUs (AMD EPYC).", "pydefect, finite-size charge corrections, 9 runs: 2 to 3 s each on 4 vCPUs, summing to 20 s.", "Its runs, timed or not, include those on the perfect crystal, and the semilocal search for the defect's structures."]}}